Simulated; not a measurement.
{"formula": "MgTiO3", "space_group": "R-3", "property": "relaxed structure and ground state", "method": {"name": "rev-vdW-DF2", "program": "VASP 6.6.1", "in_general": "The crystal is relaxed with density functional theory in VASP, a plane-wave PAW code, using rev-vdW-DF2, a nonlocal van der Waals functional, with spin. DFT starts from a learned potential's guess (PET-MAD or PET-OMat) where that lies near the starting structure, and from the starting structure too where the guess goes far. A few collinear magnetic orders are tried wherever a moment survives, and the relaxation keeps the starting symmetry unless such an order lowers it. All this is at 0 K, for perfectly ordered crystals, without zero-point energy, spin–orbit coupling or a Hubbard U. VASP gives the energies, forces and stresses, and our own optimiser moves the atoms and the cell, with the stress corrected for the finite cutoff."}, "values": {"volume_Å3_per_atom": 10.34, "density_g_per_cm3": 3.86, "formation_energy_eV_per_atom": -3.151, "band_gap_eV": 3.58, "least_direct_gap_eV": 3.6, "magnetic_order": "none"}, "structure": {"cell": {"a": 5.072, "c": 13.929}, "sites": [["Mg", "6c", 0, 0, 0.145], ["Ti", "6c", 0, 0, 0.3561], ["O", "18f", 0.0174, 0.3716, 0.92]], "relaxed_in": "rev-vdW-DF2", "starting_structure": "a measured one from the Crystallography Open Database", "before_relaxation": {"space_group": "R-3", "cell": {"a": 5.054, "c": 13.898}, "sites": [["Mg", "6c", 0, 0, 0.1444], ["Ti", "6c", 0, 0, 0.355], ["O", "18f", 0.0174, 0.3726, 0.9203]]}}, "measured": ["Measured at an unlisted temperature: a = 5.054 Å and c = 13.898 Å (Yamanaka, American Mineralogist, 2005; COD 9003758). The relaxed volume is 0.9% larger. In the measured cell, the relaxed fractional coordinates put every atom within 0.02 Å of its measured place."], "notes_on_the_results": {"notes": ["Relaxed MgTiO₃: space group R-3, 10 atoms in the primitive cell, 10.34 Å³ per atom, 3.86 g/cm³", "Neighbours: Mg has 6 O (3 at 2.05 and 3 at 2.16 Å) [MgO₆ octahedron, angles 77 to 102°]. Ti has 6 O (3 at 1.87 and 3 at 2.11 Å) [TiO₆ octahedron, uneven bonds, angles 79 to 103°]. O has 2 Ti at 1.87 and 2.11 Å and 2 Mg at 2.05 and 2.16 Å. The shortest Mg–Ti distance is 2.94 Å, Mg–Mg 2.99 Å and Ti–Ti 3.00 Å.", "Formation energy: −3.151 eV per atom, from hcp Mg (space group P6_3/mmc), ω-Ti (space group P6/mmm; rev-vdW-DF2 puts this form 11 meV per atom lower than hcp Ti) and O₂ molecules.", "Magnetism: no moments survive from a start with parallel spins.", "Band gap (rev-vdW-DF2): 3.58 eV, indirect, from a point near k = (0.42, −0.4, 0.34) to a point near k = (0.16, 0.35, 0.43). At their nearest, the two edges' k-points lie 0.23 Å⁻¹ apart. The least direct gap is 3.60 eV, at a point near k = (0.02, 0.42, 0.32). Here k is in the reciprocal axes of the conventional cell."]}, "run_times": {"this_calculation": ["VASP, rev-vdW-DF2 single point, 2 runs (10 atoms): 50 s (4×4×4 k-mesh, spin-polarised, light settings) and 55 s (6×6×6 k-mesh) on 16 vCPUs (AMD EPYC).", "The learned potential PET-OMat, finite-difference Hessian to precondition DFT's relaxation (10 atoms): 10 s on 4 vCPUs (AMD EPYC).", "VASP, rev-vdW-DF2 relaxation (10 atoms, 4×4×4 k-mesh, 3 steps): 1.8 min on 16 vCPUs (AMD EPYC).", "VASP, rev-vdW-DF2 single point with band energies (10 atoms, 98 k-points, bands at 156 k-points): 1.9 min on 16 vCPUs (Intel Xeon).", "Together these used 88 vCPU-minutes."]}}